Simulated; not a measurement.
{"formula": "LiLuOSe", "space_group": "P4/nmm", "property": "refractive index and optical absorption", "method": {"name": "r²SCAN by independent particles, moved to HSE06's gap, without excitons, local fields, phonons or spin–orbit coupling", "program": "dft", "known_error": "In our tests on 54 crystals with direct gaps over 1.2 eV, it missed the refractive index measured below the gap by 3% on average, while Abbe numbers were about a quarter too high, and absorption near the edge was often only half the measured."}, "notes": ["r²SCAN puts lutetium's filled 4f level too high, so it may form the valence top here or mix into it, where a real crystal's doesn't.", "The onsets share the error of HSE06's gap. In our tests on 150 semiconductors to which it gave 1 to 4 eV, HSE06 missed the measured gap by 0.3 eV on average, and was up to about 1 eV too narrow in ionic ones.", "The remaining notes are on the crystal's structure and ground state.", "The gap in r²SCAN is typically 20 to 30% too narrow, by our tests."], "caution": "Some of these results are doubtful; see the notes after them.", "values": {"refractive_index_at_long_wavelengths": 2.29, "electronic_permittivity": 5.23, "refractive_index_at_589_nm": 2.38, "refractive_index_at_589_nm_by_polarisation": {"across c": 2.42, "along c": 2.29}, "birefringence_at_long_wavelengths": 0.109, "birefringence_at_589_nm": 0.131, "abbe_number": 20, "onset_of_direct_absorption_at_1_per_μm_eV": 4.17, "onset_above_band_gap_eV": 0.8, "onset_of_direct_absorption_at_10_per_μm_eV": 4.35, "direct_absorption_at_589_nm_per_μm": 0, "efficiency_of_an_ideal_solar_cell_0.5_μm_thick_by_direct_absorption_percent": 0.0}, "structure": {"origin_choice": 2, "cell": {"a": 3.833, "c": 8.824}, "sites": [["Li", "2a", 0.75, 0.25, 0], ["Lu", "2c", 0.25, 0.25, 0.3788], ["O", "2b", 0.75, 0.25, 0.5], ["Se", "2c", 0.25, 0.25, 0.8164]], "relaxed_in": "r²SCAN", "starting_structure": "a calculated one from the Open Quantum Materials Database"}, "ground_state": {"method": "r²SCAN", "program": "dft", "energy_above_hull_meV_per_atom": 53, "magnetic_order": "none"}, "notes_on_the_results": {"notes": ["Every transition is moved up by 0.35 eV, which makes the least direct gap 3.46 eV, as in HSE06. The band gap in HSE06 is 3.37 eV, and without phonons nothing is absorbed between the two.", "The transition across r²SCAN's least direct gap, at Γ, is forbidden or nearly so: its Kane energy 2|p|²/m is under 0.01 eV. The first transition at that point whose mean Kane energy is 1 eV or more lies 0.70 eV higher.", "Direct absorption that is under 1 per μm, but can still matter in a thick piece, begins at the least direct gap of 3.46 eV.", "Some polarisation reaches 1 per μm at 4.16 eV, and at 4.47 eV all of them do, a spread of 0.31 eV. By axis, it is first reached at 4.16 eV across c and 4.47 eV along c.", "Up to 10 eV, the mean ε₂, smoothed by 0.1 eV, has peaks of 9.1 at 5.5 eV and 11 at 7.3 eV.", "Spin–orbit coupling, which is left out, narrows the band gap by 0.07 eV, and may move the onsets by as much."]}, "run_times": {"this_property": ["HSE06 single point with band energies (8 atoms, 75 k-points, bands at 6 k-points): 19 s on 16 vCPUs (Intel Xeon).", "r²SCAN single point with independent-particle optics (8 atoms, 128 k-points, 88 bands, k·p interpolation between the k-points): 69 s on 4 vCPUs (Intel Xeon).", "r²SCAN single point with independent-particle optics (8 atoms, 128 k-points, 1 k-point for the optics, 24 empty bands): 20 s on 4 vCPUs (Intel Xeon).", "Together these used 11 vCPU-minutes."]}}